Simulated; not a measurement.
{"material": "amorphous Si₂N₂O", "defect": "C in place of Si", "method": "These results are calculated by density functional theory, in the hybrid HSE06 unless a key names another functional. The film is modelled by 6 periodic cells, with no surface, which were chosen from 32 for a low energy, a wide gap and few dangling bonds. First the learned potential PET-MAD-S 1.6 quenched 1 from the melt at about 60 K/ps, with springs to keep hot anions from pairing; learned NEP potentials quenched 5 from the melt at about 4 K/ps and a chosen density, with springs against gas molecules, and the learned PET-MAD-S 1.6 annealed those. r²SCAN then aged each by keeping whichever of over 100 local disturbances lowered it, and r²SCAN+rVV10 relaxed it to zero stress. Plain r²SCAN then relaxed its atoms once more. Each site is a random Si atom of a cell. The film only relaxes about the defect, and isn't melted or annealed with it, so an impurity that was there during growth may be bonded otherwise. Our plane-wave PAW DFT code relaxed each charge at fixed volume and spin, first in r²SCAN (500 eV) from distorted starts and from the neighbouring charges' structures, and then in HSE06 (450 eV) from the best of those, at the k-point (¼, ¼, ¼), with Γ too for the band edges. Spin–orbit coupling and zero-point motion are left out. Charged cells have Kumagai and Oba's correction, and vertical levels that of Gake et al., both in our own code, with the film's dielectric constants from perturbation theory in r²SCAN, at Γ in one to three of its cells.", "known_error": "In our tests, mostly on vacancies, H and main-group guests in oxides and nitrides, a site's thermodynamic level in HSE06 moved by 0.05 eV in VASP at the same structures (root mean square), by 0.2 in a cell four times as large, and by 0.2 with 60% more starts, which moved a mean of six sites by 0.1. Most hardly moved, and a few by 1 eV or more. Those starts moved HSE06's vertical levels by 0.4 eV, and formation energies in both HSE06 and r²SCAN by 0.2, apart from two sites in Si₃N₄. Where we compared them, HSE06's gaps of such cells lay from about 1.5 eV under measured ones (SiO₂ and AlN) to about 1 over (Nb₂O₅), so whether a level near an edge is in a real film's gap isn't settled.", "check_against_measurements": "We found no measured level of an identified defect in an amorphous nitride. In HSE06, eleven vertical levels in amorphous oxides were 0.9 eV from measured absorption, photoemission and detrapping energies (root mean square), which misses our bar of 0.6, though an absorption also has the attraction that these leave out. The error in a change was 1.2 eV, against 2.1 for predicting none. HSE06's thermodynamic levels in two silicate glasses failed against redox potentials in melts: under 80% of pairs were in order, and changes were worse than predicting none. A melt compensates each charge and these cells don't, and the errors follow the defect's charge, by about 1 eV for each unit.", "definitions": "A level is the Fermi level at which two relaxed charges are equal in energy, whatever barrier lies between them. A vertical level keeps the atoms of its first charge, and has no attraction between electron and hole. Each method's edges are its own highest filled and lowest empty levels of the same cell with nothing added. They can be tail states, and they and the film's own traps can lie on the miscoordinated atoms that a fast quench leaves. U is the level at which a charge gains an electron less that at which it loses one. It is given only at sites where every carrier is on or beside the defect, and the spin on the C changes in both steps with no bond between anions made or broken, so its mean needn't be the difference of the mean levels. A carrier counts as spread if under about half of it lies in a sphere of 15 atoms' volume. So small a cell can't hold a shallow, hydrogen-like state. A state with no unpaired electron is spin-restricted. Each method has its own state of each charge, which is the lowest that it found, except that one with a spread carrier has to be 0.7 eV lower to count, and one with a carrier trapped elsewhere 0.5 eV. Charges that weren't tried can be lower, as the film itself can trap further carriers. A bond is any contact within 0.45 Å of the covalent radii's sum that no third atom bridges at over 80°. Formation energies have the Fermi level at the method's own valence edge, and exchange atoms with graphite and Si. They leave out what the glass itself gained, where undoing the defect shows a gain. If the C held all the change, its formal valence would be the charge plus 4. An atom's spin or share is that in its Voronoi cell.", "charges_tried": ["+1", "0", "−1", "−2"], "site": "4 of 6", "place_angstrom": [1.57, 5.78, 7.13], "bonds_of_the_Si_that_was_there_in_r2scan": "O at 1.61, O at 1.64, O at 1.64, N at 1.70 Å", "the_host_cells_atoms_by_number_of_bonds_in_r2scan": {"N": {"2": 1, "3": 42, "4": 1}, "O": {"2": 21, "3": 1}, "Si": {"4": 43, "5": 1}}, "structure_before_relaxing_made_from_the_r2scan_host": {"lattice_angstrom": [[10.914, -0.054, 0.13], [-0.053, 10.966, 0.241], [0.13, 0.241, 10.804]], "positions_angstrom": {"N1": [7.07, 7.89, 7.65], "N2": [8.35, 8.56, 3.06], "N3": [9.15, 5.31, 3.82], "N4": [4.66, 2.95, 1.29], "N5": [0.16, 7.31, 9.92], "N6": [0.18, 7.77, 3.77], "N7": [9.4, 1.36, 2.13], "N8": [4.72, 7.59, 9.45], "N9": [7.15, 4.11, 5.3], "N10": [1.96, 6.48, 0.44], "N11": [10.13, 6.5, 1.86], "N12": [2.48, 6.41, 8.42], "N13": [0.32, 10.53, 9.38], "N14": [7.04, 9.57, 5.29], "N15": [10.69, 0.41, 7.08], "N16": [4.58, 2.88, 9.33], "N17": [0.65, 8.8, 1.21], "N18": [1.11, 5.06, 3.79], "N19": [4.57, 0.67, 7.57], "N20": [6.7, 1.43, 5.86], "N21": [6.26, 9.37, 9.93], "N22": [10.74, 10.15, 3.73], "N23": [9.74, 8.45, 8.15], "N24": [2.72, 9.41, 2.91], "N25": [6.81, 4.29, 10.28], "N26": [9.08, 0.67, 4.9], "N27": [0.22, 2.04, 4.36], "N28": [8.83, 8.58, 10.92], "N29": [4.14, 2.86, 6.56], "N30": [2.09, 1.67, 8.58], "N31": [4.63, 4.91, 4.65], "N32": [6.81, 4.12, 2.55], "N33": [9.22, 5.74, 6.67], "N34": [9.28, 2.9, 6.58], "N35": [4.42, 7.42, 1.33], "N36": [1.86, 0.17, 0.3], "N37": [9.03, 4.03, 0.93], "N38": [4.16, 11.0, 5.42], "N39": [3.83, 0.69, 2.48], "N40": [4.1, 5.25, 10.42], "N41": [7.07, 0.14, 3.15], "N42": [5.15, 9.08, 3.41], "N43": [2.75, 3.19, 3.56], "N44": [4.99, 5.14, 7.8], "O45": [4.12, 9.87, 0.55], "O46": [9.26, 8.27, 5.68], "O47": [2.71, 5.19, 6.16], "O48": [7.08, 1.91, 0.96], "O49": [8.5, 10.62, 9.13], "O50": [2.2, 10.32, 7.25], "O51": [0.53, 4.55, 7.42], "O52": [0.39, 3.21, 2.02], "O53": [0.66, 7.03, 6.59], "O54": [3.16, 6.91, 3.8], "O55": [2.4, 3.08, 10.89], "O56": [7.64, 10.5, 0.95], "O57": [7.62, 6.35, 1.67], "O58": [9.33, 3.99, 8.99], "O59": [6.92, 3.19, 7.84], "O60": [5.27, 2.46, 3.88], "O61": [7.24, 6.82, 5.12], "O62": [8.61, 6.26, 9.69], "O63": [4.64, 9.01, 7.33], "O64": [10.91, 2.27, 10.65], "O65": [2.31, 8.95, 9.78], "O66": [3.49, 5.1, 2.18], "Si67": [10.14, 1.57, 5.9], "Si68": [4.92, 8.69, 10.79], "Si69": [10.18, 0.81, 3.57], "Si70": [3.12, 10.66, 1.51], "Si71": [9.83, 4.28, 7.47], "Si72": [10.1, 2.67, 1.21], "Si73": [4.06, 10.4, 3.85], "Si74": [8.49, 4.71, 10.17], "Si75": [4.24, 4.56, 6.29], "Si76": [7.34, 8.14, 6.09], "Si77": [5.95, 3.99, 4.05], "Si78": [0.45, 7.12, 0.78], "Si79": [3.76, 2.05, 8.1], "Si80": [3.02, 5.13, 3.75], "Si81": [7.46, 0.29, 4.84], "Si82": [9.49, 7.61, 9.65], "Si83": [1.08, 3.31, 3.5], "Si84": [1.27, 9.93, 10.63], "Si85": [4.96, 1.43, 6.0], "Si86": [6.85, 9.4, 3.58], "Si87": [3.91, 3.59, 10.72], "Si88": [3.82, 10.33, 7.02], "Si89": [7.53, 2.85, 6.39], "Si90": [4.01, 2.37, 2.79], "Si91": [1.83, 7.37, 9.63], "Si92": [4.12, 6.09, 8.93], "Si93": [8.19, 5.49, 5.26], "Si94": [9.91, 10.19, 8.44], "Si95": [7.82, 0.76, 1.75], "Si96": [9.74, 8.76, 4.12], "Si97": [0.96, 9.08, 2.88], "Si98": [5.79, 8.5, 8.45], "Si99": [8.3, 4.97, 2.28], "Si100": [8.69, 7.56, 1.66], "Si101": [5.88, 3.93, 8.82], "Si102": [3.5, 6.02, 0.91], "Si103": [6.31, 3.32, 1.07], "Si104": [1.55, 1.88, 10.25], "Si105": [3.93, 7.98, 2.88], "Si106": [10.0, 7.32, 6.88], "Si107": [7.79, 9.88, 10.4], "Si108": [1.26, 0.34, 7.84], "Si109": [10.73, 6.05, 3.49], "C110": [1.57, 5.78, 7.13]}}, "gap_in_hse06_ev": 4.78, "gap_in_r2scan_ev": 3.81, "levels": [{"charges": "+1/0", "above_valence_edge_in_hse06_ev": 0.83, "below_conduction_edge_in_hse06_ev": 3.95, "above_valence_edge_in_r2scan_ev": 0.27, "notes_on_hse06": ["Here a carrier lies mainly on the film's atoms beyond the defect's first neighbours at charge +1, in a trap that the film has anyway or that the defect made."]}, {"charges": "0/−1", "above_valence_edge_in_hse06_ev": 3.43, "below_conduction_edge_in_hse06_ev": 1.34, "above_valence_edge_in_r2scan_ev": 2.71}, {"charges": "−1/−2", "above_valence_edge_in_hse06_ev": 3.75, "below_conduction_edge_in_hse06_ev": 1.03, "above_valence_edge_in_r2scan_ev": 2.96}], "vertical_levels": [{"from_charge": "0", "to_charge": "−1", "above_valence_edge_in_hse06_ev": 4.89, "below_conduction_edge_in_hse06_ev": -0.11, "notes_on_hse06": ["Here it lies within the conduction band."]}, {"from_charge": "−1", "to_charge": "0", "above_valence_edge_in_hse06_ev": 1.41, "below_conduction_edge_in_hse06_ev": 3.37}, {"from_charge": "−1", "to_charge": "−2", "above_valence_edge_in_hse06_ev": 5.68, "below_conduction_edge_in_hse06_ev": -0.9, "notes_on_hse06": ["Here it lies within the conduction band."]}], "u_by_charge_in_hse06_ev": {"−1": 0.32}, "states_in_hse06": [{"charge": "+1", "unpaired_electrons": 1, "carriers": "some trapped elsewhere in the film", "lowest_of_the_charges_tried_at_fermi_levels": "below 0.83 eV", "formation_energy_in_r2scan_ev": 5.93, "correction_included_in_hse06_ev": 0.18, "bonds_of_the_added_C": "O at 1.27, O at 1.29, N at 1.34 Å", "atoms_with_most_spin": [{"atom": "N10", "spin": 0.79, "from_the_added_atom_angstrom": 4.4, "bonds": "Si at 1.66, Si at 1.68 Å"}], "unpaired_electrons_tried_in_either_method": [1], "starts": {"HSE06": 3, "r²SCAN": 11}, "largest_force_ev_per_angstrom": 0.018, "relaxed_positions_of_atoms_that_moved_over_0.15_angstrom": {"N1": [6.9, 7.74, 7.58], "N5": [0.06, 7.17, 9.83], "N10": [1.9, 6.3, 0.94], "N12": [2.33, 6.15, 8.35], "N17": [0.82, 8.68, 1.1], "N23": [9.46, 8.58, 8.28], "N31": [4.52, 4.9, 4.81], "N33": [9.38, 5.88, 6.64], "N40": [3.94, 5.2, 10.46], "O46": [9.37, 8.42, 5.71], "O47": [2.53, 4.69, 6.61], "O49": [8.45, 10.78, 9.29], "O51": [0.61, 4.8, 7.62], "O53": [0.66, 7.61, 7.17], "O56": [7.44, 10.47, 1.03], "O58": [9.35, 4.14, 8.98], "O62": [8.42, 6.32, 9.76], "O65": [2.09, 8.74, 9.47], "O66": [3.86, 5.08, 2.3], "Si71": [9.87, 4.42, 7.48], "Si75": [4.24, 4.45, 6.43], "Si78": [0.45, 7.04, 0.65], "Si82": [9.34, 7.64, 9.72], "Si84": [1.31, 9.84, 10.52], "Si91": [1.29, 7.52, 8.71], "Si94": [9.8, 10.31, 8.54], "Si106": [9.97, 7.55, 6.99], "C110": [1.82, 5.23, 7.52]}}, {"charge": "0", "unpaired_electrons": 0, "lowest_of_the_charges_tried_at_fermi_levels": "above 0.83 eV and below 3.43 eV", "formation_energy_in_r2scan_ev": 6.2, "bonds_of_the_added_C": "O at 1.27, O at 1.29, N at 1.34 Å", "unpaired_electrons_tried_in_either_method": [0], "starts": {"HSE06": 1, "r²SCAN": 9}, "largest_force_ev_per_angstrom": 0.018, "relaxed_positions_of_atoms_that_moved_over_0.15_angstrom": {"N1": [6.9, 7.75, 7.56], "N5": [0.06, 7.19, 9.84], "N8": [4.57, 7.57, 9.4], "N10": [1.78, 6.11, 1.08], "N12": [2.33, 6.15, 8.35], "N17": [0.75, 8.7, 1.09], "N23": [9.45, 8.58, 8.28], "N31": [4.52, 4.9, 4.81], "N33": [9.38, 5.88, 6.64], "N40": [3.96, 5.21, 10.46], "O46": [9.37, 8.42, 5.71], "O47": [2.53, 4.69, 6.62], "O49": [8.44, 10.78, 9.28], "O51": [0.61, 4.8, 7.62], "O53": [0.66, 7.61, 7.18], "O56": [7.43, 10.48, 1.01], "O58": [9.36, 4.14, 8.97], "O62": [8.43, 6.32, 9.75], "O65": [2.09, 8.75, 9.47], "O66": [3.9, 5.1, 2.31], "Si71": [9.87, 4.43, 7.47], "Si75": [4.24, 4.45, 6.43], "Si78": [0.5, 6.98, 0.68], "Si82": [9.36, 7.64, 9.73], "Si84": [1.28, 9.83, 10.52], "Si91": [1.28, 7.52, 8.72], "Si94": [9.8, 10.31, 8.53], "Si102": [3.39, 5.93, 1.03], "Si106": [9.97, 7.55, 6.99], "C110": [1.82, 5.23, 7.53]}}, {"charge": "−1", "unpaired_electrons": 1, "carriers": "on or beside the defect", "lowest_of_the_charges_tried_at_fermi_levels": "above 3.43 eV and below 3.75 eV", "formation_energy_in_r2scan_ev": 8.91, "correction_included_in_hse06_ev": 0.31, "bonds_of_the_added_C": "O at 1.35, O at 1.36, N at 1.41 Å", "atoms_with_most_spin": [{"atom": "C110", "spin": 0.63}, {"atom": "O47", "spin": 0.1, "from_the_added_atom_angstrom": 1.4, "bonds": "C at 1.35, Si at 1.67 Å"}], "unpaired_electrons_tried_in_either_method": [1], "starts": {"HSE06": 1, "r²SCAN": 12}, "largest_force_ev_per_angstrom": 0.038, "relaxed_positions_of_atoms_that_moved_over_0.15_angstrom": {"N1": [6.88, 7.74, 7.56], "N5": [0.07, 7.21, 9.82], "N8": [4.57, 7.56, 9.42], "N10": [1.79, 6.13, 1.07], "N12": [2.33, 6.15, 8.42], "N17": [0.74, 8.7, 1.08], "N23": [9.44, 8.57, 8.26], "N31": [4.57, 4.9, 4.79], "N33": [9.39, 5.87, 6.64], "O46": [9.38, 8.41, 5.7], "O47": [2.58, 4.97, 6.43], "O49": [8.44, 10.77, 9.27], "O51": [0.64, 4.65, 7.56], "O53": [0.67, 7.62, 7.16], "O55": [2.43, 2.94, 10.95], "O56": [7.44, 10.48, 1.0], "O58": [9.35, 4.14, 8.96], "O61": [7.37, 6.87, 5.06], "O62": [8.44, 6.32, 9.76], "O65": [2.09, 8.76, 9.46], "O66": [3.88, 5.09, 2.32], "Si71": [9.95, 4.41, 7.48], "Si78": [0.51, 6.99, 0.66], "Si84": [1.29, 9.82, 10.51], "Si91": [1.32, 7.5, 8.69], "Si92": [3.96, 6.04, 9.01], "Si94": [9.79, 10.29, 8.52], "Si102": [3.39, 5.92, 1.04], "Si106": [9.99, 7.53, 6.98], "Si109": [10.82, 6.05, 3.36], "C110": [1.94, 5.05, 7.62]}}, {"charge": "−2", "unpaired_electrons": 0, "carriers": "on or beside the defect", "lowest_of_the_charges_tried_at_fermi_levels": "above 3.75 eV", "formation_energy_in_r2scan_ev": 11.87, "correction_included_in_hse06_ev": 1.07, "bonds_of_the_added_C": "O at 1.34, N at 1.35 Å", "other_minima": [{"uncorrected_energy_over_this_in_hse06_ev": 0.61, "unpaired_electrons": 2, "carriers": "some trapped elsewhere in the film"}], "unpaired_electrons_tried_in_either_method": [0, 2], "starts": {"HSE06": 2, "r²SCAN": 19}, "largest_force_ev_per_angstrom": 0.045, "relaxed_positions_of_atoms_that_moved_over_0.15_angstrom": {"N1": [6.81, 7.69, 7.57], "N5": [0.05, 7.19, 9.82], "N8": [4.53, 7.53, 9.42], "N9": [7.31, 4.13, 5.27], "N10": [1.76, 6.16, 1.08], "N12": [2.27, 6.04, 8.53], "N17": [0.73, 8.72, 1.06], "N21": [6.21, 9.19, 9.93], "N23": [9.43, 8.53, 8.24], "N31": [4.82, 4.96, 4.75], "N33": [9.42, 5.83, 6.64], "N36": [1.9, 0.06, 0.19], "N39": [4.03, 0.61, 2.31], "N40": [3.97, 5.2, 10.59], "N43": [2.68, 2.75, 3.51], "N44": [4.88, 5.13, 7.91], "O45": [4.01, 9.7, 0.41], "O46": [9.49, 8.4, 5.68], "O47": [2.77, 5.28, 5.84], "O49": [8.42, 10.72, 9.27], "O50": [2.16, 10.41, 7.14], "O51": [0.59, 4.77, 7.72], "O53": [0.7, 7.62, 7.17], "O54": [3.26, 7.09, 3.97], "O55": [2.44, 2.91, 10.96], "O56": [7.44, 10.45, 1.01], "O61": [7.42, 6.84, 5.08], "O62": [8.42, 6.3, 9.75], "O65": [2.08, 8.73, 9.45], "O66": [3.64, 5.08, 2.56], "Si68": [4.84, 8.51, 10.79], "Si71": [9.94, 4.38, 7.52], "Si76": [7.18, 8.08, 6.09], "Si78": [0.48, 7.01, 0.66], "Si80": [3.09, 5.4, 4.13], "Si82": [9.34, 7.61, 9.71], "Si84": [1.3, 9.81, 10.49], "Si91": [1.29, 7.47, 8.71], "Si92": [3.94, 5.98, 9.08], "Si93": [8.38, 5.49, 5.22], "Si94": [9.79, 10.26, 8.51], "Si97": [1.0, 9.04, 2.74], "Si98": [5.63, 8.4, 8.44], "Si102": [3.34, 5.85, 1.19], "Si106": [10.02, 7.51, 6.96], "Si109": [10.88, 6.01, 3.33], "C110": [1.87, 4.83, 8.11]}}]}